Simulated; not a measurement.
{"defect": "interstitial N", "place": "5.9 Å into the amorphous Si₃N₄ from interface 1, Si₃N₄ under SiO₂", "stack": "SiO₂ on Si₃N₄", "series": ["interstitial N in a stack of SiO₂ on Si₃N₄, by its depth at interface 1, Si₃N₄ under SiO₂"], "model": "The clean cell has 264 atoms and is 11.3 × 11.3 Å in the plane. It repeats 14 Å of amorphous Si₃N₄ and 12 Å of amorphous SiO₂, with no vacuum. The two glasses are one small, fully bonded network, of about 2.8 g/cm³ in the nitride and 2.3 in the oxide. 7% of the nitride's atoms are H, which its band edges and permittivity leave out. The cell is one of 48 networks that were annealed by switching bonds under a model of springs, with 11 H atoms on chosen sorts of site. The learned potential PET-MAD relaxed the lowest, and r²SCAN chose among eight for a low energy, a clean gap and a usual density. The cell was aged until 47 anneals and pushes with PET-MAD proposed nothing that r²SCAN put 0.01 eV lower. r²SCAN then relaxed its atoms and its period. A real interface has many local structures, and this is only one.", "method": "Plane-wave PAW DFT in our DFT code, with waves that fade out about a cutoff of 510 eV and end at 561, the one k-point (¼, ¼, ¼) and 0.01 eV of Gaussian smearing. The meta-GGA r²SCAN and the screened hybrid HSE06 each relaxed all the atoms, at a fixed lattice. The learned potential PET-MAD, which knows no charge, relaxed 80 starts near this site and proposed 22 forms. Rough neutral single points, and then the relaxed states' orbitals, suggested which charges could be stable with the Fermi level between about -0.2 and 4.7 eV on HSE06's scale below. No charge past ±4 was tried, nor past ±2 in a cell that differs from the clean one only by an O atom or an added H. r²SCAN relaxed the likeliest forms, and some that were built by rule, with the charge +3, +2, +1, 0, −1, −2 or −3. In each charge that it held, it also relaxed any new form among the lowest two that another learned potential found from those forms and 32 or more distortions. That search had two rounds, whose starts and forms are counted together, repeats included. The second had more and other distortions, and handed up to twice as many forms to r²SCAN. HSE06 relaxed the lowest of them and further starts, with the charge +1, 0 or −1. Each charge's lowest state was then solved again, in every functional, with a free spin and a search for lower electronic states. A charge counts only if it stays at the defect. Its periodic images are removed by this study's own solution of Komsa and Pasquarello's model, with a Gaussian charge and a fitted dipole between layers of calculated permittivity, lined up at the far atoms. As a check, HSE06 relaxed each state again in a cell of twice the area, without that search. A layer's band edges are calculated apart, in the same functional on a k-mesh, and lined up by the potential at its inner atoms. They are the bulk material's, and lack a thin layer's confinement, though a monolayer's are those of the lone sheet. A crystal's have r²SCAN's shift from spin–orbit coupling, which nothing else has, and a glass's lie in the tails of its bands. No energy has vibrations or temperature.", "known_errors": "Against 10 measured levels of dangling bonds at Si and SiC under SiO₂, HSE06 was 0.58 eV off on average (28% of the gap). That failed our check, as it did no better between like cases than predicting no change. On Si its +1/0 levels were on average 0.31 eV too low (28%), and its 0/−1 levels 0.13 eV too high (12%). On SiC those of a C adatom over a second-layer C, which may not be the measured centre, were 2.01 eV too high (62%). Against 46 measured levels of main-group defects in bulk crystals, placed in the middle of such stacks' channels, HSE06 gave a value for 43, and was 0.13 eV off on average (7% of the gap). That missed our marks, but beat predicting no change between like cases. Against 24 measured levels of transition metals placed likewise, HSE06 was 0.18 eV off on average (13% of the gap). That passed our check. Against 9 measured levels in insulators, which are less surely assigned, HSE06 gave a value for 7, and was 0.54 eV off on average (8% of the insulator's calculated gap), mostly too low. That missed our marks, but beat predicting no change between like cases. Against 36 measured valence offsets at insulators, HSE06 was 0.73 eV off on average (36% of their size), mostly too low. That missed our marks, but beat predicting no change between like cases. HSE06's isotropic hyperfine couplings were a median of 22% from 9 measured ones. That missed our marks, but beat predicting no change between like cases. This stack's HSE06 barrier for holes from amorphous Si₃N₄ into amorphous SiO₂, as a mean over its interfaces, is 0.28 eV (11%) under one laboratory's measurement. At the nitride's K centre (a dangling bond on Si with three N behind it), HSE06 had the neutral's spin on that Si, as measured, at 6 of 6 sites, and the measured negative U at 2 of 6 sites (with no value at 1). The mean of its two levels was 1.22 eV too low (27% of the gap). This is no independent check. A 4×4 k-mesh moved r²SCAN's formation energies of seven defects by up to 0.03 eV (about 1%) in a stack on Si that is 12 Å wide, and a Si vacancy's by 0.18 eV (about 5%) in one of 11 Å. The search for forms had one round unless the method says two, and it can miss a lower one, above all in a glass. After one round, a harder search put some charge over 0.1 eV lower in r²SCAN in 18 of 70 random defects, by 0.55 eV on average (19% of those formation energies) and up to 1.3. After two, a third round did so in 8 of 50 others, by 0.47 eV on average (23% of those formation energies) and up to 1.0. A state with fewer than two unpaired electrons had our DFT code's light search for lower electronic states, and its standard one lowered none of 180 such states. In 139 defects, VASP's r²SCAN levels on the same structures differed by 0.02 eV on average (0.8% of the first layer's HSE06 gap).", "notes": ["In HSE06's charge +1 the added atom has pushed one of the stack's own over 2 Å away. The place given is the added atom's, and the trap may lie several Å from it.", "A level within about 1 eV of an edge of amorphous Si₃N₄ may be that of a carrier which the glass traps by itself, beside the defect."], "conventions": "Edges, levels and orbitals count from each functional's own valence edge of amorphous Si₃N₄, where that layer comes nearest to the defect. A formation energy has the Fermi level there, and exchanges atoms with N₂ molecules. Atoms keep their numbers in the clean stack. The near atoms' places count from the defect's centre, with z across the layers. Each is at its periodic image nearest that, so a bond may cross the cell's edge. An IAO charge is an atom's charge in our DFT code's intrinsic atomic orbitals. A distortion includes any shift of whole layers against each other, which so small a cell can exaggerate.", "band_edges_eV": {"HSE06": {"amorphous Si₃N₄": {"valence": 0.0, "conduction": 4.44}, "amorphous SiO₂": {"valence": -2.41, "conduction": 5.06}}, "HISS": {"amorphous Si₃N₄": {"valence": 0.0, "conduction": 5.27}, "amorphous SiO₂": {"valence": -2.63, "conduction": 5.91}}, "TASK": {"amorphous Si₃N₄": {"valence": 0.0, "conduction": 4.51}, "amorphous SiO₂": {"valence": -2.34, "conduction": 6.15}}, "r²SCAN": {"amorphous Si₃N₄": {"valence": 0.0, "conduction": 3.55}, "amorphous SiO₂": {"valence": -2.18, "conduction": 4.18}}}, "lowest held charges as the Fermi level rises through the gap of amorphous Si₃N₄": {"HSE06": ["+1", "0", "−1"], "HISS": ["+1", "0", "−1"], "TASK": ["+1", "0", "−1"], "r²SCAN": ["+1", "0", "−1"]}, "charge_transition_levels": [{"charges": "+1/0", "eV": {"HSE06": 0.77, "HISS": 1.21, "TASK": 0.03, "r²SCAN": 0.02}, "against amorphous Si₃N₄": {"in the gap": ["HSE06", "HISS", "TASK", "r²SCAN"]}, "in_HSE06": {"both_charges_can_be_the_lowest": true, "mass_weighted_distortion_angstrom_root_u": 6.0, "note": "The two charges differ in their bonds, so the distortion and any relaxation energy include that rebonding, which may have a barrier.", "from the edges of amorphous Si₃N₄, eV": {"over_valence": 0.77, "under_conduction": 3.67}, "from the edges of amorphous SiO₂, eV": {"over_valence": 3.18, "under_conduction": 4.29}, "eV in a cell of twice the area": 0.76}}, {"charges": "0/−1", "eV": {"HSE06": 1.53, "HISS": 1.96, "TASK": 1.03, "r²SCAN": 0.96}, "against amorphous Si₃N₄": {"in the gap": ["HSE06", "HISS", "TASK", "r²SCAN"]}, "in_HSE06": {"both_charges_can_be_the_lowest": true, "mass_weighted_distortion_angstrom_root_u": 1.6, "from the edges of amorphous Si₃N₄, eV": {"over_valence": 1.53, "under_conduction": 2.91}, "from the edges of amorphous SiO₂, eV": {"over_valence": 3.94, "under_conduction": 3.53}, "at the fixed atoms of charge 0": {"vertical_level_eV": 2.56, "relaxation_energy_eV": 1.03}, "at the fixed atoms of charge −1": {"vertical_level_eV": 0.55, "relaxation_energy_eV": 0.98}, "eV in a cell of twice the area": 1.52}}], "U = E(q+1) + E(q−1) − 2E(q), in eV, by q": {"0": {"HSE06": 0.76, "HISS": 0.75, "TASK": 1.0, "r²SCAN": 0.94}}, "charge_states": [{"charge": "+1", "formation_energy_eV": {"HSE06": 0.87, "HISS": 0.37, "r²SCAN": 1.57}, "in_HSE06": {"net_spin_moment_mu_B": 0, "atoms": [{"atom": "N265", "bonds_angstrom": {"Si111": 1.681, "Si115": 1.755, "Si131": 1.787}, "bond_angles_degrees": [108.4, 111.1, 140.0], "iao_charge": -1.09}, {"atom": "N2", "bonds_angstrom": {"N44": 1.4, "N30": 1.481, "Si111": 1.811}, "bond_angles_degrees": [112.2, 114.6, 118.5], "iao_charge": -0.38, "iao_charge_in_the_clean_stack": -1.08}, {"atom": "Si115", "bonds_angstrom": {"N53": 1.732, "N39": 1.734, "N265": 1.755, "N63": 1.785}, "bond_angles_degrees": [87.1, 92.0, 100.4, 111.5, 121.9, 133.5], "iao_charge": 1.47, "iao_charge_in_the_clean_stack": 1.48}, {"atom": "Si131", "bonds_angstrom": {"N50": 1.662, "N60": 1.741, "N265": 1.787, "N70": 1.818}, "bond_angles_degrees": [86.8, 106.7, 109.2, 114.9, 116.2, 120.3], "iao_charge": 1.52, "iao_charge_in_the_clean_stack": 1.51}, {"atom": "N44", "bonds_angstrom": {"N2": 1.4, "Si128": 1.724, "Si173": 1.728}, "bond_angles_degrees": [106.5, 110.5, 128.0], "iao_charge": -0.74, "iao_charge_in_the_clean_stack": -1.12}, {"atom": "Si111", "bonds_angstrom": {"N265": 1.681, "N28": 1.708, "N27": 1.709, "N2": 1.811}, "bond_angles_degrees": [96.7, 101.2, 104.2, 114.7, 115.8, 119.3], "iao_charge": 1.47, "iao_charge_in_the_clean_stack": 1.48}], "new_bonds_angstrom": {"N2–N30": 1.48, "N2–N44": 1.4, "Si111–N265": 1.68, "Si115–N265": 1.76, "Si131–N265": 1.79}, "broken_bonds_angstrom": {"N2–Si115": 2.73, "N2–Si131": 4.49, "N44–Si111": 2.67}, "largest_move_of_a_host_atom_angstrom": {"within 5 Å": 2.66, "beyond": 0.49}, "included_correction_for_periodic_images_eV": 0.11, "near_atoms_angstrom": {"N265": [0.2, 0.08, 0.1], "Si131": [-1.24, -0.03, -0.95], "Si111": [1.0, -0.8, 1.29], "Si115": [1.23, 1.43, -0.37], "N60": [-1.54, 1.58, -1.54], "N50": [-1.24, -1.32, -2.0], "N53": [1.2, 1.26, -2.09], "N70": [-2.85, 0.08, -0.12], "N35": [-1.58, 2.03, 1.37], "N27": [1.25, -2.46, 0.94], "N2": [2.73, -0.29, 1.14], "N63": [0.31, 2.95, -0.44], "N28": [0.69, -0.45, 2.93], "Si185": [-2.48, 1.8, -0.08], "Si129": [-0.13, 2.46, -1.99], "N39": [2.47, 2.32, 0.45], "N40": [2.67, -1.45, -1.62], "N44": [3.16, 0.45, 2.25], "N30": [3.71, -1.27, 0.63], "Si128": [2.19, 0.08, 3.63], "Si173": [3.61, 2.01, 1.66]}}, "change of HSE06's formation energy in a cell of twice the area, eV": 0.02, "higher_forms_without_the_electronic_search": {"r²SCAN": [{"eV_higher": 0.34, "net_spin_moment_mu_B": 0, "new_bonds_angstrom": {"N2–N265": 1.25, "Si131–N265": 1.78}, "broken_bonds_angstrom": {"N2–Si131": 2.76}}, {"eV_higher": 0.65, "net_spin_moment_mu_B": 0, "new_bonds_angstrom": {"N2–N44": 1.33, "N16–Si115": 2.19, "Si111–N265": 1.6, "Si131–N265": 1.64}, "broken_bonds_angstrom": {"N2–Si131": 3.97, "N44–Si111": 2.63}}, {"eV_higher": 0.84, "net_spin_moment_mu_B": 0, "new_bonds_angstrom": {"N2–N30": 1.51, "N2–N44": 1.41, "N53–Si131": 1.91, "Si111–N265": 1.68, "Si115–N265": 1.73, "Si131–N265": 1.75}, "broken_bonds_angstrom": {"N2–Si115": 2.74, "N2–Si131": 4.18, "N44–Si111": 2.67, "N70–Si131": 2.94}}, {"eV_higher": 1.29, "net_spin_moment_mu_B": 2, "new_bonds_angstrom": {"N27–N265": 1.34, "Si118–N265": 1.71}, "broken_bonds_angstrom": {"N27–Si118": 2.58}}, {"eV_higher": 3.02, "net_spin_moment_mu_B": 0, "new_bonds_angstrom": {"N2–N265": 1.65, "N27–N265": 1.47, "Si118–N265": 1.79}, "broken_bonds_angstrom": {"N27–Si118": 2.43}}]}}, {"charge": "0", "formation_energy_eV": {"HSE06": 1.64, "HISS": 1.58, "r²SCAN": 1.59}, "in_HSE06": {"net_spin_moment_mu_B": 1, "atoms": [{"atom": "N265", "bonds_angstrom": {"Si111": 1.659, "Si131": 1.703, "Si115": 1.896}, "bond_angles_degrees": [97.9, 118.7, 143.3], "iao_charge": -1.1}, {"atom": "N2", "bonds_angstrom": {"N44": 1.32, "Si111": 1.74, "Si115": 1.822}, "bond_angles_degrees": [97.8, 120.8, 126.6], "iao_charge": -0.5, "iao_charge_in_the_clean_stack": -1.08}, {"atom": "N44", "bonds_angstrom": {"N2": 1.32, "Si128": 1.78, "Si173": 1.784}, "bond_angles_degrees": [107.2, 109.3, 133.7], "iao_charge": -0.53, "iao_charge_in_the_clean_stack": -1.12}, {"atom": "Si131", "bonds_angstrom": {"N50": 1.659, "N265": 1.703, "N60": 1.739, "N70": 1.789}, "bond_angles_degrees": [87.8, 106.0, 111.6, 112.0, 113.8, 122.8], "iao_charge": 1.52, "iao_charge_in_the_clean_stack": 1.51}, {"atom": "Si111", "bonds_angstrom": {"N265": 1.659, "N27": 1.712, "N28": 1.734, "N2": 1.74}, "bond_angles_degrees": [86.3, 96.0, 106.4, 109.9, 119.4, 127.8], "iao_charge": 1.48, "iao_charge_in_the_clean_stack": 1.48}], "new_bonds_angstrom": {"N2–N44": 1.32, "Si111–N265": 1.66, "Si115–N265": 1.9, "Si131–N265": 1.7}, "broken_bonds_angstrom": {"N2–Si131": 4.0, "N44–Si111": 2.67}, "largest_move_of_a_host_atom_angstrom": {"within 5 Å": 1.97, "beyond": 0.51}, "hirshfeld_spins": {"N2": 0.38, "N44": 0.33}, "hyperfine_couplings_MHz": [{"atom": "N2", "isotope": "N-14", "isotropic": 25.0, "principal_values": [0.5, 1.0, 73.6]}, {"atom": "N44", "isotope": "N-14", "isotropic": 19.9, "principal_values": [-0.2, -0.1, 59.9]}, {"atom": "Si111", "isotope": "Si-29", "isotropic": 14.7, "principal_values": [13.0, 14.9, 16.1]}, {"atom": "Si173", "isotope": "Si-29", "isotropic": 12.2, "principal_values": [9.6, 12.9, 14.1]}], "localised_orbitals": [{"eV": 2.11, "spin": "down", "filling": 0.0, "share_on_the_near_atoms": 0.83, "largest_shares": {"N2": 0.36, "N44": 0.31, "N265": 0.06}}], "included_correction_for_periodic_images_eV": -0.01, "near_atoms_angstrom": {"N265": [0.0, 0.0, 0.0], "Si111": [0.71, -0.8, 1.27], "Si131": [-1.33, -0.03, -1.07], "Si115": [1.32, 1.35, -0.22], "N2": [2.06, 0.27, 1.04], "N53": [1.26, 1.24, -1.98], "N60": [-1.56, 1.61, -1.59], "N50": [-1.31, -1.32, -2.12], "N35": [-1.57, 1.96, 1.35], "N70": [-2.89, 0.09, -0.2], "N27": [1.3, -2.39, 1.04], "N63": [0.28, 2.88, -0.32], "N28": [0.51, -0.49, 2.96], "Si185": [-2.48, 1.78, -0.1], "Si129": [-0.08, 2.41, -1.91], "N40": [2.68, -1.44, -1.57], "N44": [2.8, 0.65, 2.06], "Si128": [2.05, 0.08, 3.57], "Si173": [3.62, 2.16, 1.59]}}, "change of HSE06's formation energy in a cell of twice the area, eV": 0.0, "higher_forms_without_the_electronic_search": {"r²SCAN": [{"eV_higher": 0.63, "net_spin_moment_mu_B": 1, "new_bonds_angstrom": {"N2–N265": 1.34, "Si131–N265": 1.72}, "broken_bonds_angstrom": {"N2–Si131": 2.75}}, {"eV_higher": 1.03, "net_spin_moment_mu_B": 1, "new_bonds_angstrom": {"N27–N265": 1.34, "Si118–N265": 1.71}, "broken_bonds_angstrom": {"N27–Si118": 2.59}}, {"eV_higher": 1.41, "net_spin_moment_mu_B": 1, "new_bonds_angstrom": {"N50–N265": 1.36, "Si131–N265": 1.68, "Si168–N265": 1.75}, "broken_bonds_angstrom": {"N50–Si131": 2.52, "N50–Si168": 2.58}}, {"eV_higher": 2.6, "net_spin_moment_mu_B": 1, "new_bonds_angstrom": {"N50–N265": 1.52, "Si131–N265": 1.79}}]}}, {"charge": "−1", "formation_energy_eV": {"HSE06": 3.17, "HISS": 3.54, "r²SCAN": 2.55}, "in_HSE06": {"net_spin_moment_mu_B": 0, "atoms": [{"atom": "N265", "bonds_angstrom": {"Si111": 1.66, "Si131": 1.673, "Si115": 1.912}, "bond_angles_degrees": [91.9, 120.2, 147.8], "iao_charge": -1.13}, {"atom": "N2", "bonds_angstrom": {"N44": 1.427, "Si111": 1.699, "Si115": 1.734}, "bond_angles_degrees": [97.2, 117.1, 125.2], "iao_charge": -0.74, "iao_charge_in_the_clean_stack": -1.08}, {"atom": "Si131", "bonds_angstrom": {"N50": 1.663, "N265": 1.673, "N60": 1.747, "N70": 1.792}, "bond_angles_degrees": [87.5, 106.5, 110.9, 112.6, 114.6, 121.8], "iao_charge": 1.51, "iao_charge_in_the_clean_stack": 1.51}, {"atom": "N44", "bonds_angstrom": {"N2": 1.427, "Si128": 1.717, "Si173": 1.718}, "bond_angles_degrees": [105.0, 109.7, 132.8], "iao_charge": -0.75, "iao_charge_in_the_clean_stack": -1.12}, {"atom": "Si111", "bonds_angstrom": {"N265": 1.66, "N2": 1.699, "N27": 1.731, "N28": 1.743}, "bond_angles_degrees": [88.9, 99.4, 106.4, 108.4, 118.4, 127.7], "iao_charge": 1.48, "iao_charge_in_the_clean_stack": 1.48}], "new_bonds_angstrom": {"N2–N44": 1.43, "Si111–N265": 1.66, "Si115–N265": 1.91, "Si131–N265": 1.67}, "broken_bonds_angstrom": {"N2–Si131": 3.99, "N44–Si111": 2.67}, "largest_move_of_a_host_atom_angstrom": {"within 5 Å": 1.95, "beyond": 0.57}, "localised_orbitals": [{"eV": 1.01, "spin": "both", "filling": 1.0, "share_on_the_near_atoms": 0.56, "largest_shares": {"N2": 0.33, "N44": 0.28, "N265": 0.1}}], "included_correction_for_periodic_images_eV": 0.13, "near_atoms_angstrom": {"N265": [-0.04, -0.04, -0.02], "Si111": [0.74, -0.77, 1.24], "Si131": [-1.34, -0.04, -1.08], "Si115": [1.31, 1.3, -0.17], "N2": [2.09, 0.22, 0.94], "N53": [1.26, 1.26, -1.95], "N60": [-1.57, 1.61, -1.6], "N35": [-1.58, 1.93, 1.34], "N50": [-1.35, -1.31, -2.16], "N63": [0.27, 2.88, -0.27], "N27": [1.28, -2.4, 1.04], "N70": [-2.91, 0.09, -0.24], "N28": [0.54, -0.47, 2.94], "Si129": [-0.07, 2.41, -1.87], "Si185": [-2.49, 1.77, -0.11], "N40": [2.68, -1.45, -1.57], "N44": [2.87, 0.62, 2.06], "Si128": [2.1, 0.11, 3.51], "Si173": [3.62, 2.09, 1.59]}}, "change of HSE06's formation energy in a cell of twice the area, eV": -0.01, "higher_forms_without_the_electronic_search": {"r²SCAN": [{"eV_higher": 1.31, "net_spin_moment_mu_B": 0, "new_bonds_angstrom": {"N27–N265": 1.46, "Si118–N265": 1.67}, "broken_bonds_angstrom": {"N27–Si118": 2.59}}, {"eV_higher": 1.46, "net_spin_moment_mu_B": 0, "new_bonds_angstrom": {"N27–N265": 1.42, "H85–N265": 1.04, "Si118–N265": 1.68}, "broken_bonds_angstrom": {"N27–Si118": 2.66, "N84–H85": 1.82}}, {"eV_higher": 1.83, "net_spin_moment_mu_B": 0, "new_bonds_angstrom": {"N2–N265": 1.43, "Si111–N265": 1.65, "Si115–N265": 1.66}, "broken_bonds_angstrom": {"N2–Si111": 2.57, "N2–Si115": 2.67}}, {"eV_higher": 2.04, "net_spin_moment_mu_B": 0, "new_bonds_angstrom": {"N50–N265": 1.66, "Si131–N265": 1.7, "Si168–N265": 1.72}, "broken_bonds_angstrom": {"N50–Si168": 2.49}}]}}], "to_add_to_HSE06's_formation_energies_eV": {"with N from amorphous Si₃N₄ that is in equilibrium with the element Si": 1.57}, "charges_tried_and_not_held": {"r²SCAN": {"+3": "a hole lay in the stack's own filled states, wholly or in part", "+2": "a hole lay in the stack's own filled states, wholly or in part", "−2": "the charge or a change of bonds went elsewhere in the stack", "−3": "the charge or a change of bonds went elsewhere in the stack"}}, "agreement_of_the_functionals": {"formation_energies_of_one_sign": "3 of 3"}, "run_times": ["r²SCAN relaxation in our DFT code (264 atoms): 37 s on 16 vCPUs (AMD EPYC).", "search of the defect's forms with the learned potential PET-MAD, 2 runs (265 atoms): 412 to 879 s each on 16 vCPUs (AMD EPYC, Intel Xeon).", "r²SCAN single point with a search for lower states in our DFT code (264 atoms): 89 s on 16 vCPUs (AMD EPYC).", "r²SCAN rough single points on the proposed forms in our DFT code, 6 runs (265 atoms): 102 to 140 s each on 16 vCPUs (AMD EPYC 9755).", "r²SCAN relaxation in our DFT code, 33 runs (264 to 265 atoms): 10 to 30 s each on one H100.", "relaxations with a learned potential, and not DFT, 6 runs (265 atoms): 9 to 15 s each on one shared H100.", "r²SCAN single point with a search for lower states in our DFT code, 3 runs (265 atoms): 10 to 13 s each on one H100.", "HSE06 relaxation in our DFT code (264 atoms): 22 s on one H200.", "HSE06 single point with a search for lower states in our DFT code (264 atoms): 29 s on one H200.", "HSE06 relaxation in our DFT code, 6 runs (265 to 529 atoms): 16 to 63 s each on one H100.", "HSE06 single point with a search for lower states in our DFT code, 6 runs (265 atoms): 28 to 96 s each on one H100.", "HISS single point with a search for lower states in our DFT code, 3 runs (265 atoms): 42 to 47 s each on one H100.", "HISS single point with a search for lower states in our DFT code (264 atoms): 62 s on one H200.", "TASK single point with a search for lower states in our DFT code, 3 runs (265 atoms): 10 to 14 s each on one H100.", "TASK single point with a search for lower states in our DFT code (264 atoms): 92 s on 16 vCPUs (AMD EPYC).", "HSE06 relaxation in our DFT code (528 atoms): 490 s on 60 vCPUs (Intel Xeon)."]}